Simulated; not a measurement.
{"material": "amorphous Sc₀.₈B₀.₂O₁.₅ on InGaAs₂", "family": "amorphous insulators on silicon, germanium and other cubic channels", "design": {"channel": "InGaAs2", "host": "Sc", "guest": "B", "share": 0.2, "nitrogen": 0}, "what": "one cell of amorphous Sc₀.₈B₀.₂O₁.₅", "formula": "Sc35B9O66", "method": "Quenched from the melt with the learned potential PET-MAD, which also gave the vibrations, and relaxed with its cell in r²SCAN (our DFT code). The gap with vibrations is from one snapshot, so its difference from the gap at rest is noisy. A gap is at Γ. It passes over one filled level for every 20 anions, and up to as many empty ones that are spread over fewer than ten atoms. Our DFT code is version 0.2.0, and VASP is version 6.6.1, in our patched build r10. PET-MAD gives forces in two ways, as the gradient of its energy and by a quicker direct prediction, which needn't agree with it. This cell was quenched with the gradient, and the glasses in the method's own check against measurements with the direct forces. The optical permittivity is from r²SCAN in VASP.", "check_against_measurements": {"summary": "This method failed its check, against internal photoemission from one group on 12 channels and photoemission from seven groups on silicon. Between channels, a change in the insulator's conduction edge over the channel's valence edge was 0.68 eV off (root mean square), where 0.5 was allowed and predicting no change gives 0.70. A change of insulator was 0.69 eV off for electrons, against 0.64, and 0.87 for holes, against 0.92. Without silica, both were about twice as far off as predicting no change. Against internal photoemission, the conduction edges of insulators other than silica lay 0.5 eV too low on silicon, on average, and 0.5 eV too high on germanium. Barriers for holes were 0.7 eV too high on average, and Al₂O₃'s and HfO₂'s on silicon 0.9 to 2.3 eV too high. Nine of the alloy channels weren't compared, SiGe among them. The channel's gap, which the barrier for electrons subtracts, is unchecked, as are the density, the permittivity and the bonds.", "properties": {}}, "caveats": ["By our own rule, a cell is partly crystallised if its cations' strongest Bragg peak is over half a perfect crystal's. Glassy ones have 0.15 to 0.4 of it, and some lie between.", "The hybrid's gaps of these glasses can miss those of real films by about 2 eV either way. Silica's is 9.9 eV against a measured 8.9 (Afanas'ev and Stesmans, 2000)."], "quench_ps": 14.1, "partly_crystallised": false, "density_g_cm3": 3.433, "optical_permittivity_zz": 3.844, "gap_ev": {"r2scan": 4.466, "hse06": 5.747, "dielectric_dependent_pbe0": 6.624, "dielectric_dependent_pbe0_with_vibrations": 6.257}, "cations": {"B": {"anions_around": 3.111, "median_bond_angstrom": 1.375}, "Sc": {"anions_around": 6.0, "median_bond_angstrom": 2.116}}, "largest_force_left_ev_angstrom": 0.037, "structure_from_learned_potential": {"lattice_angstrom": [[10.988, 0.0, 0.0], [0.0, 10.988, 0.0], [0.0, 0.0, 10.988]], "sites_fractional": [["Sc", 0.3763, 0.506, 0.6712], ["O", 0.8219, 0.0071, 0.0479], ["O", 0.7196, 0.683, 0.5159], ["Sc", 0.2424, 0.2742, 0.374], ["Sc", 0.5217, 0.9464, 0.8709], ["Sc", 0.1022, 0.4593, 0.719], ["O", 0.411, 0.1193, 0.9128], ["Sc", 0.9358, 0.9037, 0.9509], ["Sc", 0.7173, 0.0234, 0.1871], ["O", 0.6809, 0.1979, 0.1189], ["B", 0.5264, 0.3441, 0.381], ["O", 0.0797, 0.0213, 0.0114], ["Sc", 0.9828, 0.4088, 0.0351], ["Sc", 0.4422, 0.1231, 0.1253], ["Sc", 0.0067, 0.0748, 0.4067], ["Sc", 0.7452, 0.1404, 0.4474], ["O", 0.5287, 0.7839, 0.9861], ["Sc", 0.1427, 0.1301, 0.1557], ["Sc", 0.1513, 0.72, 0.5175], ["O", 0.63, 0.2942, 0.4246], ["O", 0.7872, 0.7857, 0.9046], ["O", 0.5292, 0.8796, 0.6993], ["O", 0.7038, 0.6477, 0.7586], ["Sc", 0.5341, 0.2306, 0.5897], ["O", 0.9381, 0.7501, 0.0883], ["O", 0.901, 0.2733, 0.9498], ["B", 0.821, 0.4998, 0.277], ["O", 0.3043, 0.7375, 0.3977], ["O", 0.3935, 0.5296, 0.1478], ["O", 0.3933, 0.1232, 0.6498], ["O", 0.832, 0.8045, 0.3397], ["O", 0.0564, 0.8576, 0.4429], ["O", 0.0673, 0.2258, 0.2939], ["Sc", 0.8906, 0.2851, 0.6461], ["Sc", 0.567, 0.7141, 0.6295], ["Sc", 0.4721, 0.2998, 0.8704], ["O", 0.3579, 0.4401, 0.9074], ["O", 0.3272, 0.9327, 0.8616], ["O", 0.1329, 0.277, 0.0284], ["O", 0.2984, 0.2318, 0.2076], ["Sc", 0.2842, 0.3851, 0.0743], ["O", 0.0783, 0.5076, 0.9007], ["O", 0.2058, 0.6092, 0.6753], ["O", 0.7903, 0.8351, 0.6959], ["Sc", 0.9824, 0.3715, 0.3848], ["Sc", 0.2179, 0.1977, 0.6561], ["O", 0.3763, 0.0033, 0.3936], ["O", 0.4356, 0.6511, 0.7741], ["Sc", 0.2522, 0.8934, 0.2931], ["O", 0.2597, 0.8465, 0.6214], ["B", 0.3142, 0.0589, 0.86], ["O", 0.7405, 0.5808, 0.2271], ["O", 0.4206, 0.3135, 0.4398], ["B", 0.7629, 0.7546, 0.7872], ["O", 0.6503, 0.8152, 0.1684], ["O", 0.09, 0.8049, 0.8891], ["Sc", 0.2151, 0.888, 0.0154], ["O", 0.511, 0.7944, 0.4587], ["O", 0.4589, 0.2983, 0.0614], ["O", 0.5647, 0.0534, 0.4877], ["O", 0.1635, 0.1536, 0.4931], ["O", 0.4353, 0.6079, 0.5313], ["O", 0.807, 0.432, 0.7039], ["Sc", 0.8799, 0.8232, 0.5187], ["O", 0.0501, 0.265, 0.7346], ["O", 0.9962, 0.4309, 0.5664], ["O", 0.896, 0.4232, 0.2112], ["O", 0.5284, 0.4217, 0.2784], ["O", 0.133, 0.5154, 0.1441], ["Sc", 0.7666, 0.6696, 0.0584], ["Sc", 0.2592, 0.7528, 0.7784], ["Sc", 0.4071, 0.9478, 0.5772], ["Sc", 0.6676, 0.7217, 0.3453], ["O", 0.651, 0.0625, 0.8385], ["O", 0.279, 0.703, 0.9626], ["B", 0.5728, 0.8532, 0.0786], ["Sc", 0.7718, 0.0197, 0.7059], ["O", 0.0916, 0.987, 0.2661], ["B", 0.4625, 0.5319, 0.2485], ["O", 0.9028, 0.2342, 0.4711], ["B", 0.1267, 0.536, 0.2705], ["O", 0.8478, 0.5282, 0.9806], ["O", 0.9742, 0.6813, 0.5885], ["O", 0.0699, 0.6319, 0.3245], ["B", 0.4247, 0.6952, 0.4292], ["Sc", 0.7603, 0.1575, 0.9544], ["O", 0.5452, 0.0785, 0.2768], ["Sc", 0.0429, 0.1677, 0.8928], ["O", 0.832, 0.488, 0.4002], ["O", 0.8631, 0.0076, 0.5409], ["Sc", 0.8472, 0.556, 0.5736], ["O", 0.2517, 0.3724, 0.6539], ["O", 0.3017, 0.0002, 0.138], ["O", 0.1668, 0.4419, 0.3467], ["O", 0.6117, 0.5434, 0.0023], ["Sc", 0.0005, 0.8009, 0.2592], ["O", 0.4884, 0.6327, 0.3166], ["O", 0.5541, 0.9766, 0.064], ["O", 0.5071, 0.3708, 0.7028], ["Sc", 0.7253, 0.4803, 0.8574], ["Sc", 0.1006, 0.6574, 0.0079], ["B", 0.4945, 0.044, 0.3833], ["O", 0.8344, 0.0679, 0.3106], ["O", 0.2122, 0.1136, 0.8219], ["O", 0.6497, 0.3206, 0.915], ["Sc", 0.4399, 0.6107, 0.9596], ["O", 0.1702, 0.7891, 0.1608], ["O", 0.9036, 0.0554, 0.8243], ["O", 0.72, 0.1876, 0.6329], ["Sc", 0.6203, 0.3684, 0.0981]]}, "structure_after_r2scan": {"lattice_angstrom": [[10.823, 0.043, -0.077], [0.043, 10.87, -0.026], [-0.077, -0.026, 11.213]], "sites_fractional": [["Sc", 0.3745, 0.5088, 0.6732], ["O", 0.8235, 0.0079, 0.0521], ["O", 0.7194, 0.6852, 0.5162], ["Sc", 0.2447, 0.2714, 0.3701], ["Sc", 0.5228, 0.9455, 0.8696], ["Sc", 0.0966, 0.4599, 0.7245], ["O", 0.4082, 0.1182, 0.91], ["Sc", 0.9339, 0.9034, 0.9517], ["Sc", 0.7181, 0.0229, 0.188], ["O", 0.6734, 0.1985, 0.1201], ["B", 0.5265, 0.3446, 0.3827], ["O", 0.0827, 0.0198, 0.0116], ["Sc", 0.985, 0.4067, 0.0405], ["Sc", 0.4481, 0.1259, 0.1257], ["Sc", 0.0101, 0.0711, 0.4064], ["Sc", 0.7444, 0.136, 0.4478], ["O", 0.5281, 0.7854, 0.9862], ["Sc", 0.1454, 0.1281, 0.1553], ["Sc", 0.1517, 0.7247, 0.5196], ["O", 0.6322, 0.2965, 0.4277], ["O", 0.7817, 0.7862, 0.9047], ["O", 0.5329, 0.8852, 0.6972], ["O", 0.7022, 0.6464, 0.758], ["Sc", 0.5346, 0.2356, 0.5893], ["O", 0.9356, 0.7531, 0.0894], ["O", 0.9012, 0.2722, 0.9556], ["B", 0.8184, 0.4986, 0.2749], ["O", 0.3013, 0.7375, 0.3991], ["O", 0.4021, 0.5318, 0.1438], ["O", 0.3941, 0.1265, 0.6498], ["O", 0.8293, 0.8009, 0.3399], ["O", 0.0508, 0.8623, 0.4438], ["O", 0.0683, 0.2232, 0.2914], ["Sc", 0.8924, 0.284, 0.6392], ["Sc", 0.5676, 0.7161, 0.6287], ["Sc", 0.472, 0.2977, 0.8666], ["O", 0.3613, 0.4426, 0.9056], ["O", 0.3269, 0.9285, 0.8621], ["O", 0.1373, 0.2739, 0.0282], ["O", 0.3028, 0.2309, 0.207], ["Sc", 0.2856, 0.3876, 0.0689], ["O", 0.0839, 0.5018, 0.9058], ["O", 0.2012, 0.6103, 0.6766], ["O", 0.7939, 0.8338, 0.6998], ["Sc", 0.9825, 0.3703, 0.3834], ["Sc", 0.2145, 0.1982, 0.6561], ["O", 0.3727, 0.0071, 0.3933], ["O", 0.4331, 0.6563, 0.7737], ["Sc", 0.259, 0.8892, 0.2869], ["O", 0.2588, 0.8484, 0.6232], ["B", 0.3116, 0.0558, 0.8581], ["O", 0.7342, 0.5777, 0.2233], ["O", 0.4199, 0.3169, 0.4422], ["B", 0.762, 0.754, 0.7882], ["O", 0.646, 0.8154, 0.1698], ["O", 0.0866, 0.8028, 0.8901], ["Sc", 0.2202, 0.8844, 0.0165], ["O", 0.5095, 0.7954, 0.4599], ["O", 0.4567, 0.2985, 0.0555], ["O", 0.563, 0.0556, 0.4875], ["O", 0.163, 0.1584, 0.4927], ["O", 0.4331, 0.6091, 0.5338], ["O", 0.8247, 0.4374, 0.7096], ["Sc", 0.8761, 0.8242, 0.5177], ["O", 0.0464, 0.2641, 0.7362], ["O", 0.9995, 0.4282, 0.561], ["O", 0.8936, 0.4201, 0.2114], ["O", 0.5247, 0.4161, 0.2784], ["O", 0.134, 0.5144, 0.1452], ["Sc", 0.7627, 0.6703, 0.0582], ["Sc", 0.2533, 0.7545, 0.7796], ["Sc", 0.4066, 0.9515, 0.5757], ["Sc", 0.6656, 0.7186, 0.3457], ["O", 0.6482, 0.0671, 0.8381], ["O", 0.2777, 0.7012, 0.9617], ["B", 0.5726, 0.8553, 0.0774], ["Sc", 0.7679, 0.0203, 0.7078], ["O", 0.0977, 0.9838, 0.2667], ["B", 0.4626, 0.5298, 0.2492], ["O", 0.9027, 0.2321, 0.4669], ["B", 0.1271, 0.536, 0.2691], ["O", 0.8542, 0.5315, 0.9822], ["O", 0.9752, 0.6819, 0.5849], ["O", 0.0671, 0.6327, 0.3199], ["B", 0.4228, 0.6944, 0.4321], ["Sc", 0.7587, 0.1568, 0.9576], ["O", 0.5465, 0.0734, 0.2791], ["Sc", 0.0436, 0.167, 0.8928], ["O", 0.8306, 0.4911, 0.3962], ["O", 0.8588, 0.0085, 0.5449], ["Sc", 0.8495, 0.5548, 0.5697], ["O", 0.2509, 0.3727, 0.6685], ["O", 0.3088, 0.9961, 0.1379], ["O", 0.1686, 0.4419, 0.3444], ["O", 0.6166, 0.5461, 0.9976], ["Sc", 0.999, 0.8012, 0.2586], ["O", 0.4855, 0.6287, 0.322], ["O", 0.5584, 0.9801, 0.06], ["O", 0.511, 0.3744, 0.7053], ["Sc", 0.7324, 0.4788, 0.8571], ["Sc", 0.0975, 0.6561, 0.009], ["B", 0.4931, 0.0444, 0.3836], ["O", 0.8355, 0.0617, 0.3139], ["O", 0.2082, 0.1076, 0.8151], ["O", 0.651, 0.3222, 0.9174], ["Sc", 0.4415, 0.612, 0.9542], ["O", 0.1719, 0.7858, 0.1576], ["O", 0.9, 0.0548, 0.8296], ["O", 0.7202, 0.1908, 0.6321], ["Sc", 0.6177, 0.374, 0.0954]]}, "run_times": ["r²SCAN and HSE06 on the channel's crystal in our DFT code (8 atoms): 279 s on 16 vCPUs (AMD EPYC).", "melt and quench of the insulator on the channel with PET-MAD, 10 runs (250 atoms): 962 to 1,588 s each on 16 vCPUs (AMD EPYC).", "r²SCAN relaxation of the stack in our DFT code, 10 runs (250 atoms): 298 to 960 s each on 16 vCPUs (AMD EPYC, Intel Xeon).", "melt, quench and vibrations of the glass with PET-MAD, on its energy's gradient, 6 runs (110 atoms): 3,380 to 3,686 s each on 4 vCPUs (AMD EPYC).", "r²SCAN relaxation of the glass in our DFT code, 6 runs (110 atoms): 105 to 406 s each on 16 vCPUs (AMD EPYC, Intel Xeon).", "levels of the glass in our DFT code, once with HSE06 and twice with dielectric-dependent PBE0, 6 runs (110 atoms): 232 to 527 s each on 16 vCPUs (AMD EPYC, Intel Xeon)."]}